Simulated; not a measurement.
{"material": "amorphous SiO₂/largely crystalline HfO₂ with an oxide layer of 75% Ba and 25% La", "family": "dipole layers between amorphous silica and largely crystalline hafnia", "design": {"dopant": "Ba", "codopant": "La", "share": 25}, "added_cations_1e14_per_cm2": {"Ba": 5.44, "La": 1.81}, "method": "Learned potentials made this structure. NEP89 quenched the two films, and PET-MAD relaxed them, and then, with every mass set to 25 u, melted the middle of the stack at 5000 K, held it at 3200 K for 4.5 ps, cooled it to 1400 K in 9 ps and then to 100 K, and relaxed it. r²SCAN at 500 eV (PAW, Γ point, dipole correction) then relaxed it for up to 12 steps, towards 0.12 eV/Å. Atoms tagged 0 stayed where the potentials put them, and those tagged 2 moved as one body. The undoped stacks' and crystalline oxides' values were calculated beforehand in the DFT code, with the same PAW files. A threshold shift is the vacuum step of a blank, which is the same stack with a layer of HfO₂, less this stack's.", "check_against_measurements": "This method missed its check: for six elements, differences between mean shifts were 0.32 V off, where 0.25 was allowed and predicting no change gives 0.44. That supports a large change's direction, and not its size. The other quantities are unchecked. No measured shift was compared for Ba.", "limits": "There is no silicon channel, gate metal or fixed charge, and the layer was put at the interface by hand. The potentials have no explicit long-range electrostatics. PET-MAD's energies favour large dipoles more than r²SCAN's do, so it probably exaggerates differences between layers. The slab's free faces can set its gap. The melt's height is fixed by an assumed volume for each oxide, which the added thickness mostly repeats.", "note": "This is one small glass. Its step scatters from glass to glass by 0.6 to 1.2 V, depending on the layer, so only the mean of many is a prediction. A state's shares are as the DFT code divides it among the atoms, and another division would give other shares.", "zero_of_the_shifts": "The blank only adds HfO₂ to HfO₂, which should shift nothing, yet its vacuum step lies 0.26 ± 0.05 V from that of the stack with no layer, for an unknown cause. So the zero of these shifts is unsure by about that much, and those from the blank were mostly more negative than the measured ones.", "threshold_shift_of_all_cells_V": {"mean": -1.266, "standard_error": 0.076, "cells": 128, "mean_from_the_stack_with_no_layer": -1.001}, "r2SCAN": {"vacuum_step_hafnia_less_silica_eV": -1.033, "slab_gap_eV": 4.168, "highest_filled_state_shares": {"O": 0.94, "Si": 0.0, "Hf": 0.03, "Ba": 0.02, "La": 0.01}, "lowest_empty_state_shares": {"O": 0.39, "Si": 0.0, "Hf": 0.61, "Ba": 0.0, "La": 0.0}, "threshold_shift_V": -0.59, "largest_force_left_eV_per_angstrom": 0.11, "dopants": {"Ba": {"effective_coordination_number": 6.03, "oxygen_bond_angstrom": 2.77, "share_of_its_oxygens_on_Si": 0.65, "share_of_its_oxygens_on_Hf": 0.52}, "La": {"effective_coordination_number": 4.56, "oxygen_bond_angstrom": 2.372, "share_of_its_oxygens_on_Si": 0.6, "share_of_its_oxygens_on_Hf": 0.5}}, "Si_O_Si_bridges": 40, "oxygens_on_one_Si": 16, "O_O_bonds": 0}, "structure_from_the_learned_potentials": {"cell_angstrom": [10.5, 10.5, 30.0], "elements": "O Si O Si O O O Si Si Si Si O O O O O O O Si O O O O O O O O Si Si O O O Si Si Si Si O O O O O Si O Si Si O O Si O O O Si Si Si O O Si O O O O O O O O O O Si Si O O Si O O O O Hf O Hf O Hf O O O O O O O Hf O O O O Hf O Hf Hf Hf Hf Hf O O O O O O O O Hf Hf O O O O O O O O Hf Hf O O Hf O Hf O O Hf O Hf O Hf O O Hf O Hf O Hf Hf O Hf O O O O Ba O Ba O O Ba La O Ba Ba O La Ba O O", "tags": "11100011011101111000110011011101001011001111000111100000000100000100000112211211111112122112122122112222121111211122211212222222211211212212112211111111111111111", "positions_angstrom": [[8.449, 3.573, 12.142], [5.325, 7.95, 15.707], [2.117, 3.17, 14.449], [8.991, 2.382, 6.594], [5.299, 9.043, 7.493], [9.316, 6.219, 5.508], [4.531, 9.06, 14.825], [9.18, 9.985, 11.126], [4.609, 7.704, 8.076], [0.83, 5.546, 10.4], [3.684, 3.168, 13.915], [1.812, 9.472, 9.345], [9.418, 9.768, 7.855], [2.08, 10.226, 13.651], [7.352, 5.253, 10.202], [1.669, 6.857, 9.915], [4.195, 4.997, 10.062], [3.86, 3.095, 8.381], [1.38, 1.75, 6.953], [6.755, 5.609, 5.5], [4.525, 4.114, 14.888], [4.106, 7.933, 9.659], [10.026, 8.776, 5.507], [5.055, 3.831, 6.242], [6.9, 2.573, 10.187], [8.815, 0.785, 10.158], [8.08, 2.36, 7.948], [4.506, 4.971, 11.683], [1.146, 3.098, 15.809], [0.062, 4.312, 15.664], [10.437, 7.407, 7.706], [7.998, 9.431, 12.012], [5.292, 5.45, 6.174], [2.692, 6.386, 6.525], [2.441, 0.496, 9.524], [8.342, 5.941, 9.134], [3.451, 3.901, 12.45], [9.838, 5.631, 9.758], [0.071, 2.704, 6.866], [8.96, 0.892, 5.889], [1.724, 4.264, 9.792], [1.081, 9.373, 12.721], [0.742, 5.345, 11.973], [2.51, 8.202, 10.099], [9.948, 10.167, 6.357], [8.339, 5.241, 7.693], [8.464, 3.611, 5.675], [7.63, 1.47, 9.246], [0.019, 10.438, 12.011], [2.354, 8.658, 11.703], [5.926, 4.2, 12.001], [4.161, 2.634, 6.859], [5.199, 0.071, 8.008], [8.218, 5.172, 6.074], [0.951, 0.298, 6.355], [2.693, 2.35, 6.187], [10.4, 7.28, 6.075], [2.547, 5.174, 7.618], [3.906, 0.121, 8.986], [9.925, 8.813, 10.223], [8.208, 7.57, 8.974], [5.4, 6.366, 7.541], [3.919, 6.022, 5.491], [6.625, 0.3, 8.716], [1.715, 1.569, 8.516], [2.568, 0.992, 11.03], [4.995, 1.237, 6.882], [9.597, 8.398, 8.705], [3.162, 4.442, 8.946], [3.12, 7.67, 7.419], [1.366, 6.71, 5.673], [7.265, 3.868, 11.12], [10.338, 4.345, 18.451], [1.815, 9.734, 24.505], [1.816, 6.236, 24.509], [7.311, 4.343, 18.492], [4.109, 4.451, 20.202], [1.814, 2.734, 24.506], [9.955, 0.611, 17.111], [9.084, 6.647, 16.93], [4.546, 1.047, 20.33], [8.637, 6.081, 20.622], [0.491, 1.341, 18.823], [2.968, 7.971, 18.978], [2.218, 4.962, 19.922], [4.22, 4.487, 22.496], [4.521, 6.558, 15.927], [9.47, 4.492, 22.495], [2.966, 7.985, 24.081], [10.454, 9.793, 20.758], [3.075, 0.038, 19.524], [9.474, 7.984, 22.496], [2.068, 3.233, 17.144], [2.963, 0.985, 24.078], [6.741, 0.987, 22.692], [8.979, 4.642, 17.009], [0.38, 9.734, 22.976], [5.631, 6.236, 22.98], [1.521, 9.321, 19.245], [7.881, 8.228, 16.966], [9.467, 0.991, 22.493], [1.495, 4.487, 22.691], [9.506, 9.738, 24.444], [9.504, 2.739, 24.445], [5.729, 5.847, 20.774], [9.508, 6.236, 24.451], [4.576, 5.085, 18.377], [5.58, 2.966, 20.83], [9.172, 7.928, 20.325], [7.462, 4.56, 20.532], [6.745, 4.488, 22.69], [7.29, 4.793, 15.775], [0.353, 2.713, 20.912], [0.304, 7.598, 19.407], [4.216, 0.986, 22.496], [7.067, 6.236, 24.509], [4.257, 9.737, 24.453], [5.664, 0.922, 18.711], [7.19, 2.169, 18.325], [8.212, 0.987, 24.077], [5.519, 9.822, 20.919], [4.257, 6.234, 24.449], [8.216, 7.985, 24.08], [1.5, 7.986, 22.69], [2.963, 4.484, 24.08], [7.064, 2.738, 24.507], [6.747, 7.985, 22.692], [5.627, 2.737, 22.979], [7.066, 9.735, 24.506], [9.607, 1.22, 20.348], [8.757, 9.786, 16.236], [5.628, 9.735, 22.98], [8.122, 2.63, 20.246], [8.541, 0.587, 18.72], [0.378, 2.737, 22.976], [4.377, 1.71, 13.862], [8.214, 4.487, 24.079], [1.492, 0.986, 22.689], [1.341, 3.244, 19.207], [0.38, 6.237, 22.98], [3.292, 2.64, 19.717], [5.467, 4.671, 16.6], [4.222, 7.992, 22.498], [4.254, 2.736, 24.448], [7.743, 8.294, 19.023], [5.782, 2.686, 16.83], [1.725, 6.24, 17.699], [0.913, 9.672, 17.442], [3.81, 0.755, 16.802], [6.882, 7.708, 15.2], [0.486, 1.63, 15.722], [0.707, 2.646, 11.978], [5.159, 8.041, 19.56], [8.594, 2.416, 16.849], [8.457, 7.156, 13.113], [2.356, 6.397, 13.749], [5.744, 8.543, 17.218], [4.09, 10.169, 12.78], [7.217, 2.615, 14.405], [4.369, 6.397, 12.338], [0.335, 8.124, 13.353]]}, "structure_after_r2SCAN": {"cell_angstrom": [10.5, 10.5, 30.0], "elements": "O Si O Si O O O Si Si Si Si O O O O O O O Si O O O O O O O O Si Si O O O Si Si Si Si O O O O O Si O Si Si O O Si O O O Si Si Si O O Si O O O O O O O O O O Si Si O O Si O O O O Hf O Hf O Hf O O O O O O O Hf O O O O Hf O Hf Hf Hf Hf Hf O O O O O O O O Hf Hf O O O O O O O O Hf Hf O O Hf O Hf O O Hf O Hf O Hf O O Hf O Hf O Hf Hf O Hf O O O O Ba O Ba O O Ba La O Ba Ba O La Ba O O", "tags": "11100011011101111000110011011101001011001111000111100000000100000100000112211211111112122112122122112222121111211122211212222222211211212212112211111111111111111", "positions_angstrom": [[8.453, 3.574, 12.056], [5.273, 8.353, 15.442], [2.026, 3.44, 14.194], [8.991, 2.382, 6.594], [5.299, 9.043, 7.493], [9.316, 6.219, 5.508], [4.492, 9.488, 14.608], [9.195, 9.984, 11.112], [4.609, 7.704, 8.076], [0.828, 5.584, 10.408], [3.617, 3.449, 13.762], [1.815, 9.489, 9.351], [9.418, 9.768, 7.855], [2.077, 10.516, 13.561], [7.329, 5.236, 10.145], [1.681, 6.902, 9.966], [4.259, 5.072, 9.939], [3.86, 3.095, 8.381], [1.38, 1.75, 6.953], [6.755, 5.609, 5.5], [4.322, 4.506, 14.721], [4.108, 7.963, 9.646], [10.026, 8.776, 5.507], [5.055, 3.831, 6.242], [6.858, 2.553, 10.172], [8.812, 0.791, 10.145], [8.08, 2.36, 7.948], [4.563, 5.086, 11.557], [0.977, 3.494, 15.475], [-0.015, 4.781, 15.333], [10.437, 7.407, 7.706], [8.033, 9.423, 12.002], [5.292, 5.45, 6.174], [2.692, 6.386, 6.525], [2.436, 0.505, 9.501], [8.342, 5.941, 9.134], [3.44, 4.067, 12.256], [9.847, 5.637, 9.728], [0.071, 2.704, 6.866], [8.96, 0.892, 5.889], [1.742, 4.307, 9.813], [1.128, 9.519, 12.74], [0.679, 5.405, 11.973], [2.533, 8.243, 10.131], [9.948, 10.167, 6.357], [8.339, 5.241, 7.693], [8.464, 3.611, 5.675], [7.627, 1.468, 9.242], [0.03, 10.487, 11.958], [2.392, 8.768, 11.715], [5.92, 4.226, 11.942], [4.161, 2.634, 6.859], [5.199, 0.071, 8.008], [8.218, 5.172, 6.074], [0.951, 0.298, 6.355], [2.693, 2.35, 6.187], [10.4, 7.28, 6.075], [2.547, 5.174, 7.618], [3.906, 0.121, 8.986], [9.948, 8.816, 10.21], [8.208, 7.57, 8.974], [5.4, 6.366, 7.541], [3.919, 6.022, 5.491], [6.625, 0.3, 8.716], [1.715, 1.569, 8.516], [2.559, 1.086, 10.973], [4.995, 1.237, 6.882], [9.597, 8.398, 8.705], [3.162, 4.442, 8.946], [3.12, 7.67, 7.419], [1.366, 6.71, 5.673], [7.248, 3.872, 11.066], [10.274, 4.862, 18.121], [1.739, 10.2, 24.151], [1.74, 6.703, 24.155], [7.222, 4.854, 18.148], [4.024, 4.909, 19.855], [1.737, 3.2, 24.151], [9.831, 1.098, 16.794], [8.985, 7.106, 16.516], [4.432, 1.517, 19.992], [8.613, 6.556, 20.275], [0.358, 1.823, 18.485], [2.88, 8.485, 18.528], [2.144, 5.447, 19.564], [4.144, 4.953, 22.142], [4.476, 6.961, 15.623], [9.393, 4.958, 22.14], [2.89, 8.451, 23.727], [10.382, 10.249, 20.404], [2.952, 0.505, 19.229], [9.397, 8.45, 22.142], [1.876, 3.556, 16.822], [2.886, 1.451, 23.724], [6.664, 1.453, 22.338], [8.895, 5.1, 16.699], [0.304, 10.201, 22.622], [5.554, 6.702, 22.626], [1.422, 9.794, 18.853], [7.802, 8.697, 16.659], [9.39, 1.457, 22.139], [1.419, 4.953, 22.337], [9.43, 10.205, 24.09], [9.428, 3.205, 24.091], [5.659, 6.329, 20.43], [9.432, 6.702, 24.097], [4.503, 5.529, 18.04], [5.513, 3.418, 20.451], [9.117, 8.409, 19.972], [7.407, 5.067, 20.195], [6.668, 4.954, 22.336], [7.252, 5.172, 15.378], [0.277, 3.174, 20.571], [0.193, 8.091, 18.96], [4.14, 1.452, 22.141], [6.991, 6.702, 24.154], [4.181, 10.203, 24.099], [5.549, 1.352, 18.384], [7.071, 2.628, 18.081], [8.135, 1.453, 23.723], [5.439, 10.302, 20.58], [4.181, 6.7, 24.095], [8.14, 8.452, 23.726], [1.424, 8.452, 22.335], [2.886, 4.95, 23.725], [6.988, 3.204, 24.152], [6.671, 8.451, 22.337], [5.55, 3.204, 22.625], [6.99, 10.201, 24.152], [9.513, 1.688, 20.015], [8.587, 10.316, 15.941], [5.552, 10.201, 22.626], [8.07, 3.144, 19.928], [8.41, 1.036, 18.436], [0.301, 3.203, 22.622], [4.351, 2.018, 13.805], [8.138, 4.953, 23.725], [1.415, 1.452, 22.335], [1.245, 3.72, 18.878], [0.303, 6.703, 22.626], [3.194, 3.116, 19.372], [5.444, 5.103, 16.288], [4.146, 8.458, 22.144], [4.178, 3.202, 24.094], [7.663, 8.734, 18.706], [5.738, 3.121, 16.541], [1.675, 6.697, 17.304], [0.856, 10.223, 17.05], [3.691, 1.095, 16.471], [6.816, 8.12, 14.933], [0.177, 2.104, 15.272], [0.592, 2.681, 11.948], [5.065, 8.515, 19.252], [8.52, 2.902, 16.642], [8.588, 7.154, 13.224], [2.442, 6.536, 13.599], [5.675, 8.953, 16.943], [4.084, 10.512, 12.572], [7.2, 2.772, 14.298], [4.468, 6.52, 12.177], [0.444, 8.276, 13.446]]}, "run_times": ["melt and quench of 2 cells with the learned potential PET-MAD, 64 runs (161 atoms): 2,527 to 5,559 s each on 4 vCPUs (AMD EPYC, Intel Xeon).", "r²SCAN relaxation, 128 runs (161 atoms): 138 to 1,475 s each on 16 vCPUs (AMD EPYC, Intel Xeon).", "HSE06 single point, 4 runs (161 atoms): 414 to 770 s each on 16 vCPUs (AMD EPYC, Intel Xeon)."]}